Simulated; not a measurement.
{"formula": "MnBe2", "space_group": "P6_3/mmc", "property": "surface energy and work function", "of": {"face": "(1 0 -1 0)", "termination": "half a plane of Be, with 2 Be at 0.63 Å and Mn2Be at 1.27 Å beneath it as cut"}, "method": {"name": "r²SCAN on a slab", "program": "dft", "known_error": "In our r²SCAN tests on four faces of Fe and Ni, work functions were 0.25 to 1.0 eV too low, and Fe's mean surface energy matched measurement; other magnets' are untested."}, "notes": ["The slab was started in the crystal's magnetic order, and no other was tried at the face.", "The surface stress is rough: in our test on one face of a metal, it went from 0.8 to 1.9 N/m with the mesh and the thickness.", "The moments are sizes, for each element's outermost atoms, however deep those lie. Each is within a sphere whose radius is about 0.4 of its atom's shortest bond, so a change in that bond at the face changes the value by that alone.", "The cut leaves half of one plane on each side, and a face that ends in a whole plane can have very different values.", "The cut breaks 47.1 Mn–Be (2.52 to 2.54 Å), 33.6 Be–Be (2.15 to 2.18 Å) and 6.7 Mn–Mn (2.69 Å) bonds per nm², for the two new faces together.", "The slab is bare and stoichiometric. A learned potential (PET-OMat) chose its cut and starting positions, from which r²SCAN relaxed it. A reconstruction may have been missed, and no other thickness was tried.", "The remaining notes are on the crystal's structure and ground state.", "r²SCAN can give a metal moments that are too large, or that the real one lacks, and can choose the wrong order.", "r²SCAN's large moments on Mn made several metals' volumes over 5% too large in our tests."], "caution": "The crystal's structure or ground state is in some doubt; see the notes after the results.", "values": {"surface_energy_J_per_m2": 2.75, "work_function_eV": 4.83, "tensile_surface_stress_averaged_over_directions_N_per_m": 0.6, "outer_atoms_move_out_from_slab_middle_A": {"Be": -0.14}, "moment_within_spheres_of_topmost_atoms_μB": {"Mn": 3.46}, "their_moment_within_spheres_in_the_crystal_μB": {"Mn": 3.08}}, "structure": {"cell": {"a": 4.31, "c": 6.971}, "sites": [["Mn", "4f", "1/3", "2/3", 0.063], ["Be", "2a", 0, 0, 0], ["Be", "6h", 0.8316, 0.6632, 0.25]], "relaxed_in": "r²SCAN", "starting_structure": "a calculated one from the Materials Project", "slab": {"atoms": 48, "thickness_A": 15.1, "surface_cell": {"a": 4.27, "b": 6.97, "gamma": 90.0}}}, "ground_state": {"method": "r²SCAN", "program": "dft", "energy_above_hull_meV_per_atom": 0, "magnetic_order": "antiferromagnetic"}, "notes_on_the_results": {"notes": ["Another cut of this face gives 2.71 J/m², as the mean of its two sides.", "Another cut of this face gives 2.62 J/m², as the mean of its two sides.", "The remaining notes are on the crystal's structure and ground state.", "In its magnetic order, a distortion strains the crystal by up to 1.0% and shifts atoms by up to 0.01 Å, which is averaged out in the structure that is given."]}, "run_times": {"this_property": ["The learned potential PET-OMat, first guess at the structure, which DFT may not use (24 atoms): 8 s on 4 vCPUs (AMD EPYC).", "The learned potential PET-OMat, screening and relaxations of candidate slabs, 4 runs: from 54 s (at most 96 atoms, 1 face) to 3.0 min (at most 96 atoms, 7 faces) on 16 vCPUs, summing to 8.0 min.", "r²SCAN relaxation in a fixed cell, 7 runs (spin-polarised, cell with vacuum, 5 steps): from 61 s (48 atoms, 45 k-points) to 4.7 min (96 atoms, 25 k-points) on 16 vCPUs (AMD EPYC), summing to 19 min.", "r²SCAN single point, 11 runs (spin-polarised): from 27 s (24 atoms, 936 k-points) to 5.3 min (96 atoms, 49 k-points, cell with vacuum) on 16 vCPUs (AMD EPYC), summing to 25 min.", "Together these used 14 vCPU-hours.", "These runs were for 7 cuts of its faces together."]}}